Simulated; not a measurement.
{"step": "IrF5* → IrF4* + F*", "face": "IrAl(110)", "about": "Part of a network of reactions for the thermal atomic layer deposition of IrAl on itself. The slab was cut from the crystal at rev-vdW-DF2's lattice (a = 3.006 Å), and is 6.5 Å thick, with its lowest 50% of atoms held and Al and Ir outermost. In rev-vdW-DF2 it had the lowest surface energy, by only 1 to 3%, of 8 endings of 5 low-index faces that aren't polar, each in its smallest cell, at chemical potentials midway between those of the film's equilibria with its two neighbouring solids. In rev-vdW-DF2's tests of this slab with Cl, CO and an adatom, a finer k-mesh than the energies' moved an energy of adsorption by up to 0.04 eV (2.2%), a wider cell (where the site was the same) by 0.02 eV (1.0%), and more held layers by 0.08 eV (4.1%), where the percentages are of those energies' mean size.", "method": "Plane-wave PAW DFT in our DFT code. rev-vdW-DF2 made the structures and vibrations, from starts that learned potentials proposed, and r²SCAN+rVV10, optB88-vdW and RPBE are single points on those structures. optB88-vdW is close kin to rev-vdW-DF2, so their agreement shows little, and RPBE has no dispersion, so it binds large fragments too weakly. A star marks what is adsorbed. Each fragment is alone in its cell on a clean face, where a film that grows is crowded and rough. Energies are electronic, with no zero-point energy unless they say so. The slab is Al32Ir32, with its lowest 32 atoms held, in a cell of 1.02 nm² by 22.5 Å, with a dipole correction. Its k-mesh is 2×2 shifted for structures and 3×3 for energies, which are extrapolated from a Gaussian smearing of 0.2 eV. Each energy had a search for lower electronic states. rev-vdW-DF2's also tested for a magnet, and the other methods have spin only where it found one. Wavenumbers are with the slab held still, so by the reduced mass the stretch of a bond to one of its atoms is too low, by up to about half where that atom is much the lighter. Reactants and products are each at their lowest found, and apart, from runs that aren't among those timed here. Atoms count as bonded within 1.22 times the sum of their covalent radii plus 0.1 Å, and hollows of different stacking aren't told apart.", "search": "The learned potential PET-MAD began 18 scans and 40 guesses with the bonds half made, and refined the lowest, which it also tried at 24 other places. Another learned potential climbed from 32 copies of the lowest tops. DFT tried 1 of the lowest paths, and a lower one may exist. Moves between sites and conformers are taken to be faster than the step. One calculator jumped between all these structures, which is the likely cause of any warning on its trajectory's energy.", "known_errors": ["Against 15 barriers of small molecules on Ru, Rh, Ir and NiAl, derived from measurements (three are those of functionals that match molecular beams, one of them RPBE), the mean absolute error was 0.41 eV (46% of the mean size) in rev-vdW-DF2, 0.50 (55%) in r²SCAN+rVV10, 0.35 (39%) in optB88-vdW and 0.16 (18%) in RPBE. On average rev-vdW-DF2 put the 7 from the gas 0.56 eV (77%) too low, the 5 splittings on the surface 0.29 eV (31%) too low and the 3 recombinations 0.28 eV (22%) too high. In rev-vdW-DF2, 29 differences between them of over 0.2 eV (0.87 on average) were 58% off, and 86% had the right sign. So rev-vdW-DF2 missed our pass mark (0.2 eV and 25%, with differences under 50% off and 85% right in sign). RPBE met it. Trends between faces are barely tested. No measured case had a halogen, a precursor or a large ligand, or was on Mo or a silicide.", "In all 26 whole reactions that were checked against tabulated enthalpies (of metal halides, carbonyls and RuO₄), all four methods put the way from the gaseous precursor to the film too far uphill, by a mean 1.6 to 1.9 eV a molecule (47% to 57% of the mean size). Their spread doesn't show this error, and how it's shared among the steps is unknown.", "A random 162 steps were searched again on PET-MAD alone, about three times as hard and from another seed. In rev-vdW-DF2 its top was over 0.1 eV lower (about 14% of a typical barrier) in 24, and that much higher in 11. Only 10 of the lower ones were converged saddles that lead to the products, and those were at most 0.5 eV lower.", "As a test of the program alone, VASP made r²SCAN+rVV10 single points on the same structures for 1099 steps of smaller fragments without spin. Its barriers differed from our DFT code's by a mean 0.004 eV (0.6% of their mean size), and by at most 0.03."], "outcome": "The top is a saddle that was converged on DFT's forces, with a negative curvature along its mode. DFT relaxations from its two sides gave the structures before and after it. Those could stop at 0.05 eV/Å, so either may be a shelf and no true minimum.", "top_above_the_reactants_eV": {"rev-vdW-DF2": 0.31, "r²SCAN+rVV10": 0.33, "optB88-vdW": 0.31, "RPBE": 0.32, "range": "0.02 eV, 6% of their mean size (0.02 eV without RPBE)"}, "reaction_energy_eV": {"rev-vdW-DF2": -1.2, "r²SCAN+rVV10": -1.19, "optB88-vdW": -1.3, "RPBE": -1.15, "range": "0.15 eV, 12% of their mean size (0.11 eV without RPBE)", "signs": "agree"}, "rates": {"about": "By transition-state theory, at kT/h over the highest in free energy of the top and the two sides, with no tunnelling, diffusion or count of equivalent paths. Where two fragments meet, a constant is per site, and is to be multiplied by both coverages. The adsorbate's atoms vibrate harmonically on a rigid slab, with imaginary modes and those under 50 cm⁻¹ raised to that, which understates the entropy of what is loosely bound.", "°C": [200, 300, 400], "forward": {"rev-vdW-DF2_zero_point_change_to_the_top_eV": -0.02, "rev-vdW-DF2_prefactor_over_the_top_at_300_°C_per_s": "7.5e+12", "log10_rate_constant_per_s": {"rev-vdW-DF2": [9.8, 10.4, 10.8], "r²SCAN+rVV10": [9.6, 10.2, 10.6], "optB88-vdW": [9.8, 10.4, 10.8], "RPBE": [9.7, 10.3, 10.7], "range": [0.2, 0.2, 0.2], "range_without_RPBE": [0.2, 0.2, 0.2]}}, "backward": {"rev-vdW-DF2_zero_point_change_to_the_top_eV": -0.02, "rev-vdW-DF2_prefactor_over_the_top_at_300_°C_per_s": "6.2e+12", "log10_rate_constant_per_s": {"rev-vdW-DF2": [-3.1, -0.3, 1.6], "r²SCAN+rVV10": [-3.2, -0.4, 1.6], "optB88-vdW": [-4.1, -1.2, 0.9], "RPBE": [-2.7, 0.0, 2.0], "range": [1.4, 1.2, 1.1], "range_without_RPBE": [1.0, 0.9, 0.7]}}}, "in_rev-vdW-DF2": {"apart": {"IrF5*": "Ir to 1 Ir; F to 1 Al (×4)", "IrF4*": "Ir to 1 Ir; F to 1 Al (×4)", "F*": "F to 1 Al"}, "along_the_path": {"before": {"eV_against_the_top_on_the_structures_mesh": -0.29, "parting_Ir1–F3_Å": 2.06, "bonded": "Ir to 1 Ir; F to 1 Al (×4)"}, "top": {"eV_against_the_top_on_the_structures_mesh": 0.0, "parting_Ir1–F3_Å": 2.44, "bonded": "Ir to 1 Ir; F to 1 Al (×4)"}, "after": {"eV_against_the_top_on_the_structures_mesh": -1.59, "parting_Ir1–F3_Å": 4.41, "bonded": "Ir to 1 Al and 1 Ir; F to 1 Al (×4); F to 2 Al"}}, "at_the_top": {"bonds_to_the_slab_Å": {"Ir1–Ir(s)": [2.52], "F3–Al(s)": [1.74], "F4–Al(s)": [1.85], "F5–Al(s)": [1.85], "F6–Al(s)": [1.85]}, "own_bonds_Å": {"Ir1–F2": 1.93, "Ir1–F4": 2.08, "Ir1–F5": 2.07, "Ir1–F6": 2.07}, "bader_charge_e": -2.27, "bader_charges_e": {"Ir1": 1.33, "F2": -0.53, "F3": -0.82, "F4": -0.76, "F5": -0.74, "F6": -0.75}, "work_function_eV": {"clean": 5.22, "with_it": 6.36}, "d_band_centre_of_the_bonded_atoms_when_clean_eV": -1.69, "largest_move_of_a_slab_atom_Å": 0.4, "wavenumbers_cm-1": "146i 59 74 98 107 150 153 164 188 217 329 342 377 385 394 410 493 546", "structure_Å": "Ir1 0.00 0.00 2.19; F2 -0.16 0.91 3.89; F3 -0.57 2.35 1.85; F4 -2.08 -0.10 2.12; F5 0.44 -2.01 2.02; F6 2.06 0.18 2.18; Ir(s) -0.02 0.09 -0.33; Al(s) -0.96 2.62 0.17; Al(s) -2.65 0.07 0.37; Al(s) 0.79 -2.34 0.23; Al(s) 2.57 0.12 0.40"}}, "run_times": ["a search for a fragment's poses with the learned potential PET-MAD (70 atoms): 425 s on 16 vCPUs (Intel Xeon).", "a search for a step's saddles with the learned potential PET-MAD (70 atoms): 726 s on 16 vCPUs (Intel Xeon).", "rev-vdW-DF2 search for a saddle and its ends in our DFT code, with the learned potential PET-MAD choosing the steps (70 atoms): 357 s on 16 vCPUs (AMD EPYC).", "rev-vdW-DF2 relaxation of a slab in our DFT code (64 atoms): 18 s on 16 vCPUs (AMD EPYC).", "rev-vdW-DF2 single point on a slab in our DFT code, with a search for lower electronic states, 3 runs (64 to 70 atoms): 18 to 197 s each on 16 vCPUs (AMD EPYC).", "r²SCAN+rVV10 single point on a slab in our DFT code, with a search for lower electronic states, 2 runs (64 to 70 atoms): 67 to 99 s each on 16 vCPUs (AMD EPYC).", "optB88-vdW single point on a slab in our DFT code, with a search for lower electronic states, 2 runs (64 to 70 atoms): 24 to 99 s each on 16 vCPUs (AMD EPYC, Intel Xeon).", "RPBE single point on a slab in our DFT code, with a search for lower electronic states, 2 runs (64 to 70 atoms): 18 to 61 s each on 16 vCPUs (AMD EPYC, Intel Xeon).", "searches for saddles and their ends with a learned potential, and not DFT (70 atoms): 21 s on one shared H100.", "rev-vdW-DF2 force constants of an adsorbate by finite differences in our DFT code (70 atoms): 620 s on 16 vCPUs (Intel Xeon)."]}